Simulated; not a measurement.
{"formula": "C12H8ClNO5S", "space_group": "P-1", "property": "band gap", "method": {"name": "HSE06, without phonons or spin–orbit coupling, but for the values that name the coupling", "program": "dft", "known_error": ""}, "values": {"band_gap_eV": 3.22, "gap_type": "direct", "valence_top_at": "Γ", "conduction_bottom_at": "Γ", "least_direct_gap_eV": 3.22, "band_gap_with_spin_orbit_eV": 3.22}, "structure": {"cell": {"a": 7.387, "b": 8.374, "c": 10.746, "alpha": 68.02, "beta": 82.31, "gamma": 78.28}, "sites": [["C", "2i", -0.0005, 0.4617, 0.3516], ["C", "2i", 0.0388, 0.8062, 0.6741], ["C", "2i", 0.1082, 0.6405, 0.6726], ["C", "2i", 0.1451, 0.1287, 0.3544], ["C", "2i", 0.1834, 0.3931, 0.3789], ["C", "2i", 0.2039, 0.9469, 0.8998], ["C", "2i", 0.2342, 0.7803, 0.9968], ["C", "2i", 0.2567, 0.2245, 0.383], ["C", "2i", 0.3531, 0.0287, 0.8321], ["C", "2i", 0.4379, 0.2271, 0.0428], ["C", "2i", 0.413, 0.6923, 0.0258], ["C", "2i", 0.4683, 0.0583, 0.1378], ["H", "2i", 0.06, 0.4087, 0.6497], ["H", "2i", 0.1262, 0.8811, 0.6949], ["H", "2i", 0.064, 0.015, 0.8775], ["H", "2i", 0.1182, 0.7177, 0.0517], ["H", "2i", 0.2703, 0.4702, 0.3981], ["H", "2i", 0.334, 0.1605, 0.759], ["H", "2i", 0.3985, 0.1689, 0.4076], ["H", "2i", 0.4379, 0.5629, 0.1017], ["O", "2i", 0.0999, 0.8261, 0.3552], ["O", "2i", 0.317, 0.9722, 0.19], ["O", "2i", 0.3761, 0.4444, 0.6685], ["O", "2i", 0.3869, 0.654, 0.7377], ["O", "2i", 0.3958, 0.8497, 0.4294], ["N", "2i", 0.3045, 0.5746, 0.6946], ["S", "2i", 0.2427, 0.9235, 0.3454], ["Cl", "2i", 0.2135, 0.3343, 0.0084]], "relaxed_in": "r²SCAN+rVV10", "starting_structure": "a measured one from the Crystallography Open Database"}, "ground_state": {"method": "r²SCAN+rVV10", "program": "dft", "energy_above_hull_meV_per_atom": 401, "band_gap_eV": 2.39, "magnetic_order": "none"}, "notes_on_the_results": {"notes": ["Spin–orbit coupling doesn't change the gap in r²SCAN on this structure, and so is taken not to change HSE06's."]}, "run_times": {"this_property": ["HSE06 single point with band energies (56 atoms, 18 k-points, bands at 7 k-points): 80 s on 32 vCPUs (Intel Xeon).", "r²SCAN single point, 2 runs (56 atoms): 5 s (18 k-points) and 16 s (72 k-points) on 16 vCPUs (AMD EPYC).", "r²SCAN single point with band energies, 2 runs (56 atoms, 18 k-points): 13 s (bands at 38 k-points) and 14 s (bands at 93 k-points) on 16 vCPUs (AMD EPYC).", "r²SCAN+SOC single point with band energies (56 atoms, 18 k-points, with a search for the band edges over many further k-points): 27 s on 16 vCPUs (Intel Xeon).", "Together these used 63 vCPU-minutes.", "Of these, the runs added for a study of the band edges with spin–orbit coupling (methods run: r²SCAN, r²SCAN+SOC) used 20 vCPU-minutes.", "A calculation may also rest on runs that weren't added for it."]}}